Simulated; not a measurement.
{"what": "The passage of one Br atom through monolayer h-BN with a single N vacancy.", "series": ["Non-metal atoms through monolayer h-BN with a single N vacancy (the atom changes)", "Br atoms through openings in monolayer h-BN (the opening changes)"], "method": "Plane-wave PAW DFT in VASP 6.6.1, with Gaussian smearing of 0.01 eV, and a correction of the energy for the cell's dipole. Structures, and every value that names no other method, are from r²SCAN+rVV10 on Γ alone, at its own lattice constant. Structures, paths and vibrations are on quicker settings (450 eV, coarser grids and softer datasets), and the values under energies are single points at 500 eV. At each minimum and top the next lower total moment was tried too. So was the next higher, if the free guest and the empty sheet have that much, if moments were opposed, or if the gap for turning a spin was under 1.2 eV. Where a low-lying state had two or more unpaired electrons on separate atoms, one start with those opposed was tried as well. The values of HSE06+D3(BJ), rev-vdW-DF2, RPBE+D3(0) are single points at those structures, from r²SCAN+rVV10's lowest spin state and any of another total within 0.4 eV, and not their own minima or saddles. D3 is added by the library dftd3, with no three-body term. The periodic cell is neutral, with one guest, and the sheet free-standing, with no substrate or field. Spin is collinear, with no spin–orbit coupling. Energies are static, with no zero-point or thermal terms, except where they say so.", "search": "The learned potential PET-MAD-S 1.6 proposed the structures: it dropped the atom on up to ten spots of each face (or of one, where they're alike) and put it at 16 random places in the sheet, all within 2.3 Å of the defect's middle, and relaxed 11 ways through, of which 1 had its minima relaxed in DFT. The minima and tops given here were then relaxed in r²SCAN+rVV10, with every atom free and the cell fixed, by our own optimiser. A hop's images were roughly relaxed across it, each with a spring to its proposed place, and its saddle was then converged with no spring. A saddle's order was tested only in the guest's own vibrations. The atom was also dropped into the widest channel in r²SCAN+rVV10 itself, and straight over the potential's best landing if that lay within the sheet and no other drop had reached it. The path is the lowest over all those hops, which may be joined through copies by symmetry. Hops that looked far lower than the highest weren't climbed. No path was tried on which the atom stays behind in place of one of the sheet's, or carries one away, so a lower route may exist.", "lab_check": "This kind missed its only measured barrier: r²SCAN+rVV10 gives 4.2 eV for H through flat graphene, four times the 1.0 eV that one lab infers for it (Sun et al., arXiv:1912.09220), perhaps of another process. H's binding to graphene is within 3% of a value inferred from its lifetime on graphite, and Si's bond in graphene's vacancy within 4% of its imaged length. Six of seven observed sites or moments are right. The exception is H on h-BN, which is seen on B in a thin film, and here rests unbonded. Nothing is checked for the chalcogenides, or for a barrier at a defect.", "known_errors": "The search can miss a lower path or minimum. Two random cases that were searched again, harder and from another seed, gave the same within 1 meV, which is too few to say how often. The cell's size is still untested for atoms. The other functionals are at the main one's lattice constant, so part of their spread is strain. In graphene and h-BN, RPBE gains about 0.8 eV for each Å by which the sheet's bonds lengthen in all, which can be most of a low barrier, and rev-vdW-DF2 a third of that. ", "definitions": "A minimum counts if the guest has pulled none of the sheet's atoms from its place and lies within 3.1 Å of the defect's axis, or else only where no other was found. A landing is the lowest such one that an atom dropped from that side relaxed into, which can lie within the sheet, or any lower one on the paths at over 0.5 Å from the middle on that side, if the way from there has the same top. A barrier is the path's top over that landing, so it leaves out the energy to get away again afterwards. The binding energy is the free atom's and the empty sheet's, less that of the deepest minimum that counts, which needn't lie on the path. A height is over the sheet's middle plane, as that lies about the atom. ", "empty_sheet": {"cell": "B36N35", "lattice_constant_A": 2.498, "faces_are_alike": false, "widest_straight_channel_radius_to_the_nuclei_A": 1.39, "buckling_A": 0.51, "cell_moment_muB": {"r²SCAN+rVV10": 1.0, "HSE06+D3(BJ)": 1.0, "rev-vdW-DF2": 1.0, "RPBE+D3(0)": 1.0}, "gap_between_the_cells_levels_at_Γ_eV": {"r²SCAN+rVV10": 1.53, "HSE06+D3(BJ)": 1.85}, "about": "It was relaxed from the lowest form that an earlier search, in our DFT code, had found from starts near the plain cut. One whose atoms have hopped to other sites could be lower.", "largest_move_as_the_opening_relaxed_A": 0.36}, "free_atom_moment_muB": {"r²SCAN+rVV10": 1.0, "HSE06+D3(BJ)": 1.0, "rev-vdW-DF2": 1.0, "RPBE+D3(0)": 1.0}, "outcome": "In r²SCAN+rVV10 the top lies 2.6 eV over the free atom, so a landed atom leaves the sheet more easily than it passes, unless leaving has as high a barrier, which wasn't calculated. In r²SCAN+rVV10 the cell's moment is 0 μB at the upper landing and 2 at the top, so the barrier assumes that the spin changes freely on the way.", "energies": {"barrier_from_above_eV": {"r²SCAN+rVV10": 6.54, "HSE06+D3(BJ)": 6.57, "rev-vdW-DF2": 6.65, "RPBE+D3(0)": 6.88}, "barrier_from_below_eV": {"r²SCAN+rVV10": 6.54, "HSE06+D3(BJ)": 6.57, "rev-vdW-DF2": 6.65, "RPBE+D3(0)": 6.88}, "binding_energy_eV": {"r²SCAN+rVV10": 3.99, "HSE06+D3(BJ)": 4.08, "rev-vdW-DF2": 3.97, "RPBE+D3(0)": 3.79}, "top_over_the_free_atom_eV": {"r²SCAN+rVV10": 2.55, "HSE06+D3(BJ)": 2.49, "rev-vdW-DF2": 2.68, "RPBE+D3(0)": 3.08}, "deepest_minimum_over_half_a_molecule_of_Br₂_eV": {"r²SCAN+rVV10": -2.83, "HSE06+D3(BJ)": -2.93, "rev-vdW-DF2": -2.73, "RPBE+D3(0)": -2.67}, "top_over_half_a_molecule_of_Br₂_eV": {"r²SCAN+rVV10": 3.7, "HSE06+D3(BJ)": 3.64, "rev-vdW-DF2": 3.92, "RPBE+D3(0)": 4.2}, "deepest_minimum_over_an_adatom_on_the_perfect_sheet_eV": {"r²SCAN+rVV10": -3.47, "HSE06+D3(BJ)": -3.65, "rev-vdW-DF2": -3.38, "RPBE+D3(0)": -3.31}, "top_over_an_adatom_on_the_perfect_sheet_eV": {"r²SCAN+rVV10": 3.07, "HSE06+D3(BJ)": 2.92, "rev-vdW-DF2": 3.27, "RPBE+D3(0)": 3.57}}, "agreement": {"barrier_from_above": "The 4 functionals span 0.34 eV (5% of r²SCAN+rVV10's value), and agree on the sign.", "binding_energy": "The 4 functionals span 0.29 eV (7% of r²SCAN+rVV10's value), and agree on the sign.", "top_over_the_free_atom": "The 4 functionals span 0.59 eV (23% of r²SCAN+rVV10's value), and agree on the sign."}, "the_guest's_vibrations_per_cm": {"about": "Harmonic, and negative where imaginary. The sheet is held still, so the top's lowest, which is taken as the one along the path, can be real. Those under about 100, or 200 for H, are within the noise.", "at_the_landing_from_above": [73, 85, 209], "at_the_top": [-100, 313, 352]}, "what_zero_point_energy_would_add_to_the_barrier_eV": 0.02, "rates": {"about": "Passages a second of an atom at the upper landing, by harmonic transition-state theory with no tunnelling: the prefactor times exp(−barrier/kT). The prefactor has only the guest's own vibrations and zero-point energy, with the sheet held still and soft or imaginary modes taken as at least 50 cm⁻¹, so it's rough, by a factor of ten or more. It leaves out getting away on the far side, and the atom's leaving, pairing or etching the sheet by easier ways.", "at_25_C": {"log10_of_the_prefactor_per_s": 11.5, "log10_of_the_rate_per_s": {"r²SCAN+rVV10": -99.1, "HSE06+D3(BJ)": -99.6, "rev-vdW-DF2": -100.9, "RPBE+D3(0)": -104.8}, "spread_in_decades": 5.7}, "at_400_C": {"log10_of_the_prefactor_per_s": 11.5, "log10_of_the_rate_per_s": {"r²SCAN+rVV10": -37.4, "HSE06+D3(BJ)": -37.7, "rev-vdW-DF2": -38.3, "RPBE+D3(0)": -40.0}, "spread_in_decades": 2.5}}, "landing_from_above": {"height_A": 2.38, "nearest_neighbours_A": {"B": [2.0]}, "moment_in_the_guest's_paw_sphere_muB": 0.0, "guest_bader_charge_e": -0.63, "largest_move_of_a_sheet_atom_A": 0.83, "cell_moment_muB": 0, "gap_between_the_cells_levels_at_Γ_eV": {"r²SCAN+rVV10": 4.31, "HSE06+D3(BJ)": 5.04}}, "landing_from_below": {"height_A": -2.37, "nearest_neighbours_A": {"B": [2.0]}, "moment_in_the_guest's_paw_sphere_muB": 0.0, "guest_bader_charge_e": -0.63, "largest_move_of_a_sheet_atom_A": 1.06, "cell_moment_muB": 0, "gap_between_the_cells_levels_at_Γ_eV": {"r²SCAN+rVV10": 4.31, "HSE06+D3(BJ)": 5.04}}, "top_of_the_path": {"height_A": -0.19, "nearest_neighbours_A": {"B": [1.86, 1.97, 1.97]}, "moment_in_the_guest's_paw_sphere_muB": 0.05, "guest_bader_charge_e": -0.7, "largest_move_of_a_sheet_atom_A": 1.54, "cell_moment_muB": {"r²SCAN+rVV10": 2.0, "HSE06+D3(BJ)": 2.0, "rev-vdW-DF2": 0.0, "RPBE+D3(0)": 0.0}, "largest_opposed_moments_in_the_atoms'_spheres_muB": {"rev-vdW-DF2": [0.33, -0.33], "RPBE+D3(0)": [0.34, -0.34]}, "gap_between_the_cells_levels_at_Γ_eV": {"r²SCAN+rVV10": 1.9, "HSE06+D3(BJ)": 2.46}, "energy_of_deforming_the_sheet_alone_eV": 4.57}, "path": {"about": "From above to below, in r²SCAN+rVV10 on the quicker settings. Energies count from the landing from above, and the images' include the smearing's entropy. Images are only roughly relaxed, on springs, and can lie a few per cent over a saddle. Of two humps in a hop that mirror each other only one was climbed.", "steps": [{"minimum_eV": 0.0, "height_A": 2.38, "nearest_neighbours_A": {"B": [2.0]}}, {"hop": "climbed", "top_eV": 6.55, "images_height_A": [2.38, 2.12, 1.75, 1.27, 0.75, 0.23, -0.19, -0.83, -1.25, -1.69, -2.09, -2.37], "images_eV": [0.0, 0.2, 1.23, 3.16, 5.11, 6.31, 6.55, 5.72, 3.67, 1.51, 0.23, 0.0], "images_cell_moment_muB": [0.0, 0.0, 0.0, 0.0, 0.0, 2.0, 2.0, 0.0, 0.0, 0.0, 0.0, 0.0]}, {"minimum_eV": 0.0, "height_A": -2.37, "nearest_neighbours_A": {"B": [2.0]}}], "crosses_this_far_from_the_axis_A": 0.1}, "structures": {"about": "Cartesian positions in Å, from r²SCAN+rVV10, of the guest and then of 24 of the sheet's atoms about its way.", "cell": [[14.99, 0.0, 0.0], [-7.495, 12.982, 0.0], [0.0, 0.0, 14.0]], "empty": ["B -1.09 0.70 0.12", "B -2.47 2.87 -0.01", "N -1.21 2.14 -0.03", "B 1.24 -3.60 -0.14", "B 0.00 -1.43 -0.36", "N 1.23 -2.14 -0.18", "B 1.09 0.70 0.12", "N 2.39 0.00 0.15", "B 0.00 2.91 -0.06", "N 1.21 2.14 -0.03", "N 0.00 4.34 -0.09", "B 2.47 -1.44 0.01", "N 3.73 -2.15 0.04", "B 3.68 0.71 0.13", "B 2.47 2.87 -0.01", "N 3.72 2.15 0.08", "N -3.73 -2.15 0.04", "B -3.68 0.71 0.13", "N -2.39 0.00 0.15", "N -3.72 2.15 0.08", "B -1.24 -3.60 -0.14", "N 0.00 -4.33 -0.16", "B -2.47 -1.44 0.01", "N -1.23 -2.14 -0.18"], "landing_from_above": ["Br 0.56 0.33 2.61", "B -1.18 0.54 -0.06", "B -2.45 2.81 -0.04", "N -1.18 2.03 0.00", "B 1.21 -3.52 -0.04", "B -0.12 -1.29 -0.06", "N 1.17 -2.04 0.00", "B 1.42 0.82 0.87", "N 2.52 0.02 0.41", "B 0.03 2.83 0.17", "N 1.28 2.17 0.41", "N 0.01 4.29 0.05", "B 2.47 -1.40 0.17", "N 3.71 -2.14 0.06", "B 3.77 0.74 0.21", "B 2.52 2.89 0.20", "N 3.77 2.18 0.19", "N -3.78 -2.18 -0.11", "B -3.74 0.70 -0.09", "N -2.50 -0.03 -0.10", "N -3.72 2.14 -0.08", "B -1.26 -3.59 -0.09", "N -0.01 -4.29 -0.08", "B -2.54 -1.47 -0.11", "N -1.28 -2.14 -0.10"], "landing_from_below": ["Br -0.56 0.32 -2.61", "B -1.42 0.82 -0.87", "B -2.52 2.89 -0.21", "N -1.28 2.17 -0.42", "B 1.26 -3.59 0.09", "B 0.12 -1.29 0.06", "N 1.28 -2.14 0.10", "B 1.18 0.54 0.05", "N 2.50 -0.03 0.10", "B -0.03 2.83 -0.18", "N 1.18 2.03 -0.01", "N -0.01 4.29 -0.06", "B 2.54 -1.47 0.11", "N 3.78 -2.18 0.11", "B 3.74 0.70 0.09", "B 2.45 2.81 0.04", "N 3.72 2.14 0.08", "N -3.71 -2.14 -0.06", "B -3.77 0.74 -0.21", "N -2.52 0.02 -0.42", "N -3.77 2.18 -0.19", "B -1.21 -3.52 0.04", "N 0.01 -4.29 0.08", "B -2.47 -1.40 -0.17", "N -1.17 -2.04 -0.01"], "top_of_the_path": ["Br -0.06 -0.03 -0.80", "B -1.67 1.00 -1.27", "B -2.53 2.94 -0.18", "N -1.32 2.29 -0.60", "B 1.28 -3.66 -0.18", "B 0.03 -1.95 -1.27", "N 1.32 -2.29 -0.59", "B 1.54 0.89 -0.58", "N 2.61 0.00 -0.42", "B -0.04 2.93 -0.37", "N 1.31 2.26 -0.42", "N 0.00 4.33 -0.03", "B 2.52 -1.50 -0.37", "N 3.75 -2.17 -0.03", "B 3.82 0.73 -0.10", "B 2.54 2.95 -0.10", "N 3.77 2.18 0.01", "N -3.75 -2.17 -0.17", "B -3.81 0.72 -0.26", "N -2.65 0.01 -0.73", "N -3.77 2.18 -0.13", "B -1.28 -3.66 -0.26", "N 0.00 -4.35 -0.12", "B -2.54 -1.47 -0.58", "N -1.32 -2.30 -0.73"]}, "run_times": ["r²SCAN+rVV10 relaxations of the perfect sheet's unit in VASP, at eight lattice constants (2 atoms): 412 s on 8 vCPUs (AMD EPYC).", "r²SCAN+rVV10 relaxation in VASP, with any trials of other spin states, 6 runs (71 to 72 atoms): 1,029 to 4,656 s each on 16 vCPUs (AMD EPYC, Intel Xeon).", "a search for resting places and paths, by the learned potential PET-MAD-S 1.6 (72 atoms): 963 s on 8 vCPUs (AMD EPYC).", "r²SCAN+rVV10 relaxation of one image across its path, in VASP, 11 runs (72 atoms): 618 to 5,567 s each on 16 vCPUs (AMD EPYC, Intel Xeon).", "r²SCAN+rVV10 search for a saddle in VASP, with the guest's vibrations and any trials of other spin states there (72 atoms): 3,406 s on 16 vCPUs (AMD EPYC).", "single points in VASP, with any trials of other spin states, by r²SCAN+rVV10, rev-vdW-DF2, RPBE+D3(0), 4 runs (71 to 72 atoms): 703 to 2,029 s each on 16 vCPUs (AMD EPYC, Intel Xeon).", "single points in VASP, with any trials of other spin states, by r²SCAN+rVV10, HSE06+D3(BJ), 4 runs (71 to 72 atoms): 540 to 1,512 s each on 32 vCPUs (AMD EPYC, Intel Xeon).", "single points in VASP, with any trials of other spin states, by r²SCAN+rVV10 (71 atoms): 784 s on 16 vCPUs (AMD EPYC).", "the guest's vibrations by finite differences, in r²SCAN+rVV10, in VASP (72 atoms): 478 s on 16 vCPUs (AMD EPYC).", "single points in VASP, with any trials of other spin states, by r²SCAN+rVV10, rev-vdW-DF2, RPBE+D3(0), 2 runs (1 to 2 atoms): 210 to 493 s each on 8 vCPUs (AMD EPYC).", "single points in VASP, with any trials of other spin states, by r²SCAN+rVV10, HSE06+D3(BJ), 2 runs (1 to 2 atoms): 146 to 341 s each on 8 vCPUs (AMD EPYC).", "single points in VASP, with any trials of other spin states, by r²SCAN+rVV10 (1 atoms): 458 s on 8 vCPUs (AMD EPYC).", "r²SCAN+rVV10 relaxation in VASP, with any trials of other spin states (2 atoms): 178 s on 8 vCPUs (AMD EPYC)."]}